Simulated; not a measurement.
{"what": "Modifying a surface, as before an etch: added Cl, on bare VN(100)", "coverage": "2 Cl atoms in the cell, which is 3.0 per nm², or 1/4 for each (1×1) cell of the unreconstructed face", "series": "The coverage changes, through 1, 2, 4, 6, 8 and 12 in the cell.", "method": "Plane-wave PAW DFT in our DFT code, with a smooth cutoff centred on 570 eV, a shifted 4×4 mesh, a dipole correction, and Gaussian smearing of 0.2 eV, extrapolated to zero. Slabs and gases were relaxed in r²SCAN+rVV10. RPBE and rev-vdW-DF2 are single points on the r²SCAN+rVV10 structures and lattice, and of those only rev-vdW-DF2 has dispersion. The cell keeps the untreated lattice, so a modified layer can be strained. Energies have no zero-point, thermal or spin–orbit terms, and none is a barrier. Each slab's energy had a search for lower electronic states, spin-polarised ones included. Each gas is the lowest of a few shapes, in each functional's own lowest spin, which needn't be the measured ground state.", "starting_surface": "V₃₂N₃₂, over 67.0 Å². The slab was cut from the bulk crystal, with 4 atomic layers. The lowest 2 are held at the bulk's places.", "search": "Basin hopping with short anneals, on the learned potentials PET-MAD-XS and PET-MAD-S (1.6), which have no spin, tried 5,139 structures, with the added atoms on the surface, in its bonds and beneath it. The lowest structures with other added elements were also tried here, first on a learned potential. The surface's own atoms could move, but none was added or lost. A structure didn't count if a molecule had come off, if two like added atoms had bonded, if one lay among the held atoms, or if it stood over 6 Å above the starting top. DFT calculated 6 of them and relaxed 1, with PET-MAD-S choosing the optimiser's steps. The lowest in this cell needn't be the real surface's form, nor one that it can reach.", "known_errors": "This surface's values haven't been checked against measurements. On elemental metals, r²SCAN+rVV10 overbound 14 measured adatoms by a mean 12% of their bonds (0.41 eV), and RPBE erred by 5%. Against nine measured enthalpies of reactions among main-group gases, the bare electronic energies were off by a mean 2% (0.16 eV) in r²SCAN+rVV10, 8% in RPBE, 5% in rev-vdW-DF2 and 2% in HSE06. Against four of tungsten's fluorides, which also lack spin–orbit coupling, r²SCAN+rVV10 overbound by a mean 7% (0.9 eV). Removal energies haven't been checked against measurements, and aren't etch rates. They can jump by several eV between coverages, with how well the hole heals. Of about 1,600 whose remaining atoms another calculation also reached, a fifth were over 10% lower with the rest in its lowest known form. RPBE's removal energies can be far below the others'. In one test each on Si, TiN and HfO₂, relaxing the slabs in RPBE at its own volume raised them by 1, 5 and 19% (up to 0.65 eV), which closed under a fifth of that difference. A second search, twice as hard and from another seed, ended over 0.05 eV a cell above or below the first in 3 of 78 plain overlayers, and in 33 of 76 rebuilt layers. Those 33 differed by a median 3% of the mean reaction energy (0.04 eV), and four by over 10%. On the same structures and one k-point, VASP differed from our DFT code by a mean 0.7% in both 173 reaction energies (0.01 eV) and 100 removal energies (0.03 eV). ", "doubts": ["Some of these results are doubtful; see the notes after them."], "lowest_structure_in_r²SCAN+rVV10": "The added atoms lie on the surface, and break none of its back bonds.", "reaction_energies_eV (negative is downhill)": [{"reaction": "1/2 Cl₂(g) → Cl(surface)", "mean_from_the_starting_surface": {"r²SCAN+rVV10": -2.14, "RPBE": -1.36, "rev-vdW-DF2": -1.61}, "methods_on_its_sign": "they agree", "mean_from_1_to_2_in_the_cell": {"r²SCAN+rVV10": -2.06, "RPBE": -1.24, "rev-vdW-DF2": -1.51}}, {"reaction": "Cl(g) → Cl(surface)", "mean_from_the_starting_surface": {"r²SCAN+rVV10": -3.45, "RPBE": -2.65, "rev-vdW-DF2": -3.02}, "methods_on_its_sign": "they agree"}, {"reaction": "HCl(g) → Cl(surface) + 1/2 H₂(g)", "mean_from_the_starting_surface": {"r²SCAN+rVV10": -1.18, "RPBE": -0.45, "rev-vdW-DF2": -0.75}, "methods_on_its_sign": "they agree"}], "taking_off_an_atom": {"about": "The energy to take one atom of the surface into the gas, alone or with ligands from within 5 Å. PET-MAD-S ranked up to 12 unlike atoms that have enough within that reach, mostly with only their own and the nearest others, and DFT relaxed what the easiest of those left behind. That had no further search, so each value is an upper bound on its reaction's energy in this cell. A lone atom was taken from a modified site. Bonds and moves are net changes, since a like atom can drop into the hole. Only these products were tried.", "from_this_surface": [{"leaves_as": "VCl(g)", "its_unpaired_electrons_in_r²SCAN+rVV10": 4, "energy_eV": {"r²SCAN+rVV10": 6.57, "RPBE": 4.78, "rev-vdW-DF2": 6.23}, "methods_on_the_sign": "they agree", "bonds_cut": {"V–N": 5}, "its_ligands": "It had 1 of its 1 ligand already.", "atoms_tried": 3, "largest_move_of_the_rest_Å": 0.18, "doubts": ["Some of these results are doubtful; see the notes after them."], "notes_on_the_results": {"doubts": ["It's magnetic in r²SCAN+rVV10 (32.8 μB over all atoms) but hardly or not at all in rev-vdW-DF2, so that may be r²SCAN's known excess of magnetism.", "In r²SCAN+rVV10 the program warned of: unconfirmed state.", "In RPBE the program warned of: unconfirmed state.", "In rev-vdW-DF2 the program warned of: unconfirmed state."]}}], "from_the_starting_surface": [{"leaves_as": "V(g)", "its_unpaired_electrons_in_r²SCAN+rVV10": 5, "energy_eV": {"r²SCAN+rVV10": 7.63, "RPBE": 6.79, "rev-vdW-DF2": 8.02}, "methods_on_the_sign": "they agree", "bonds_cut": {"V–N": 5}, "atoms_tried": 1, "largest_move_of_the_rest_Å": 0.19, "doubts": ["Some of these results are doubtful; see the notes after them."], "with_the_rest_in_its_lowest_known_form": {"about": "Another calculation reached a lower structure of the remaining atoms, by taking VBr₄ off the surface with added Br (4 in the cell). Getting there from this one may take several hops, which weren't calculated, or only another order of the spins.", "energy_eV": {"r²SCAN+rVV10": 7.47, "RPBE": 6.84, "rev-vdW-DF2": 8.05}, "doubts": ["Some of these results are doubtful; see the notes after them."], "notes_on_the_results": {"doubts": ["It's magnetic in r²SCAN+rVV10 (34.9 μB over all atoms) but hardly or not at all in rev-vdW-DF2, so that may be r²SCAN's known excess of magnetism.", "In r²SCAN+rVV10 the program warned of: unconfirmed state.", "In RPBE the program warned of: unconfirmed state.", "In rev-vdW-DF2 the program warned of: unconfirmed state."]}}, "notes_on_the_results": {"doubts": ["It's magnetic in r²SCAN+rVV10 (34.2 μB over all atoms) but hardly or not at all in rev-vdW-DF2, so that may be r²SCAN's known excess of magnetism.", "In r²SCAN+rVV10 the program warned of: unconfirmed state.", "In RPBE the program warned of: unconfirmed state.", "In rev-vdW-DF2 the program warned of: unconfirmed state."]}}]}, "the_modified_layer": {"about": "All in r²SCAN+rVV10, as means over each group. For the surface's own atoms, two numbers are the values before and after the modification. Bonds are judged by distance. A back bond joins two of the starting surface's atoms, other than H and terminal groups, and counts as broken once it's 25% longer or another atom has gone into it. ICOHP (more negative for a stronger covalent bond, and not a bond energy) and the bond order ICOBI come from our DFT code's own, still provisional projection, and compare only between bonds of the same elements. Bader's charges are left out where their basins are in doubt. Löwdin's depend on the projection, and show only trends.", "added_atoms": [{"atoms": "2 Cl, bonded to 1 V", "height_over_those_Å": 2.27, "Bader_charge_e": -0.61, "Löwdin_charge_e": -0.41, "Cl–V": {"length_Å": 2.268, "ICOHP_eV": -3.92, "ICOBI": 0.72}}], "lowest_and_highest_added_atom_over_the_starting_top_Å": [2.33, 2.33], "mean_distance_to_the_nearest_like_added_atom_Å": {"Cl": 5.78}, "the_surface's_atoms": [{"atoms": "2 V, bonded to 1 Cl of the added atoms", "rise_Å": 0.26, "Bader_charge_e": [1.71, 1.75], "change_of_Löwdin_charge_e": 0.02, "size_of_the_Hirshfeld_moment_μB": [0.84, 1.34], "back_bonds_an_atom": {"before": 5.0, "kept": 5.0}, "kept_back_bonds": {"to": "N", "length_Å": [2.034, 2.115], "ICOHP_eV": [-3.53, -2.84], "ICOBI": [0.572, 0.422]}}], "broken_back_bonds_in_the_cell": 0, "the_cell's_net_and_summed_absolute_moments_μB": {"before": [5.45, 36.8], "after": [6.72, 37.3], "note": "19.3 of that last sum lies on the held atoms at the slab's back, and not in the modified layer."}}, "levels_eV": {"work_function_before_and_after": {"r²SCAN+rVV10": [3.64, 6.16], "RPBE": [3.5, 5.57], "rev-vdW-DF2": [4.04, 5.84]}, "its_change": {"r²SCAN+rVV10": 2.52, "RPBE": 2.07, "rev-vdW-DF2": 1.8}}, "other_structures": {"others_that_r²SCAN+rVV10_relaxed_to_within_0.01_to_0.2_eV_a_cell": 0}, "structure": {"about": "Relaxed in r²SCAN+rVV10, in Cartesian Å, and without its 32 deepest atoms.", "cell": [[8.183, 0.0, 0.0], [0.0, 8.183, 0.0], [0.0, 0.0, 26.0]], "added": ["Cl 8.16 8.17 10.67", "Cl 4.07 4.07 10.67"], "others": ["V 8.17 8.17 8.40", "V 4.08 4.08 8.40", "N 2.07 8.17 8.28", "N 6.16 4.08 8.28", "N 8.17 2.07 8.28", "N 4.08 6.16 8.28", "N 0.03 6.10 8.28", "N 4.12 2.01 8.28", "N 6.10 0.03 8.28", "N 2.01 4.12 8.28", "V 2.05 2.05 8.21", "V 6.14 6.14 8.21", "V 6.18 2.08 8.11", "V 2.08 6.18 8.11", "V 4.07 8.16 8.08", "V 8.16 4.07 8.08", "V 8.17 6.17 6.21", "V 4.08 2.08 6.21", "V 6.17 8.16 6.21", "V 2.08 4.07 6.21", "V 2.00 0.03 6.21", "V 6.09 4.12 6.21", "V 0.03 2.00 6.21", "V 4.12 6.09 6.21", "N 6.14 2.05 6.21", "N 2.05 6.14 6.21", "N 8.18 4.09 6.20", "N 4.09 8.18 6.20", "N 2.05 2.05 6.17", "N 6.14 6.14 6.17", "N 8.18 8.18 6.16", "N 4.09 4.09 6.16"]}, "notes_on_the_results": {"doubts": ["It's magnetic in r²SCAN+rVV10 (37.3 μB over all atoms) but hardly or not at all in rev-vdW-DF2, so that may be r²SCAN's known excess of magnetism.", "In r²SCAN+rVV10 the program warned of: unconfirmed state.", "In RPBE the program warned of: unconfirmed state.", "In rev-vdW-DF2 the program warned of: unconfirmed state.", "Of the starting surface: It's magnetic in r²SCAN+rVV10 (36.8 μB over all atoms) but hardly or not at all in rev-vdW-DF2, so that may be r²SCAN's known excess of magnetism.", "Of the starting surface: In r²SCAN+rVV10 the program warned of: unconfirmed state.", "Of the starting surface: In RPBE the program warned of: unconfirmed state.", "Of the starting surface: In rev-vdW-DF2 the program warned of: unconfirmed state."]}, "run_times": ["r²SCAN+rVV10 relaxation of the starting surface in our DFT code, with other functionals' single points (64 atoms): 5,488 s on 16 vCPUs (AMD EPYC).", "r²SCAN+rVV10 relaxations of a gas in our DFT code, with other functionals' single points, 6 runs (1 to 2 atoms): 29 to 2,792 s each on 8 vCPUs (AMD EPYC).", "relaxations with the treatment undone, on the learned potential PET-MAD-S (1.6): 37 s on 32 vCPUs (AMD EPYC 9755).", "r²SCAN+rVV10 relaxations of the surfaces that products leave behind, in our DFT code, with other functionals' single points, 2 runs (63 to 64 atoms): 2,286 to 2,474 s each on 32 vCPUs (AMD EPYC).", "basin hopping on the learned potentials PET-MAD-XS and PET-MAD-S (1.6), 2 runs (66 atoms): 554 to 575 s each on 16 vCPUs (Intel Xeon).", "r²SCAN+rVV10 relaxations of a coverage's candidates in our DFT code, with other functionals' single points (66 atoms): 3,986 s on 32 vCPUs (AMD EPYC).", "relaxations with a learned potential, and not DFT, 3 runs (66 atoms): 1 to 2 s each on one shared H100.", "a look for atoms to remove, on the learned potential PET-MAD-S (1.6): 34 s on 32 vCPUs (AMD EPYC 9755)."]}